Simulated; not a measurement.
{"material": "amorphous La₃₈Nb₃₄Hf₂₈ oxide", "nominal_atomic_percent": {"Hf": 9.4, "La": 12.75, "Nb": 11.41, "O": 66.44}, "how_its_cells_were_made": "The learned potential PET-MAD-S 1.6 cooled 6 melts of about 99 atoms (starting temperature 4300 to 4500 K) at 94 to 98 K/ps, with its pressure corrected to DFT's, to 45% of their starting temperature, and then to 300 K in a few ps. VASP, in r²SCAN+rVV10 without spin, then relaxed each glass's atoms and volume at 0 K. Springs kept the hot anions from pairing. So fast a quench leaves more disorder than a real glass has, and the composition may really crystallise or unmix.", "cell": "Number 3 of 6. One cell's values scatter about the glass's.", "atoms_in_the_cell": {"Hf": 10, "La": 13, "Nb": 11, "O": 67}, "structure": {"method": "A learned potential's quench, last relaxed in r²SCAN+rVV10 by our DFT code.", "cubic_cell_side_angstrom": 11.383, "positions_angstrom": {"Hf": [[3.6, 5.1, 7.64], [1.05, 7.02, 9.72], [0.48, 9.79, 6.96], [9.69, 8.48, 8.76], [3.5, 8.58, 6.42], [5.5, 9.8, 1.28], [7.09, 5.53, 8.03], [6.37, 0.99, 10.37], [10.1, 4.44, 9.31], [2.66, 0.12, 4.55]], "La": [[10.41, 0.73, 11.17], [0.26, 6.62, 2.48], [11.25, 2.24, 3.22], [8.82, 7.38, 5.45], [4.21, 6.53, 3.73], [4.64, 6.59, 11.15], [2.78, 0.85, 1.09], [5.31, 1.79, 7.13], [1.09, 2.36, 7.37], [6.47, 8.95, 8.83], [8.12, 0.18, 2.49], [3.22, 10.27, 9.48], [8.55, 3.98, 1.65]], "Nb": [[9.03, 0.81, 7.87], [6.02, 9.88, 4.85], [0.78, 3.88, 0.26], [5.27, 2.63, 3.37], [9.61, 8.79, 0.44], [1.27, 6.11, 5.9], [2.08, 8.84, 0.97], [3.52, 3.09, 10.07], [7.36, 7.19, 1.98], [11.15, 10.13, 3.51], [9.57, 3.69, 5.79]], "O": [[3.56, 5.05, 9.7], [4.31, 8.61, 8.16], [0.08, 8.06, 0.38], [10.16, 9.87, 10.38], [5.45, 8.15, 5.45], [6.71, 2.39, 2.2], [1.89, 6.15, 4.11], [7.3, 1.47, 8.52], [10.47, 6.45, 9.29], [2.43, 10.21, 7.33], [3.59, 6.52, 6.13], [1.63, 10.48, 0.01], [5.38, 11.2, 9.12], [5.96, 2.4, 5.01], [1.11, 8.98, 2.58], [0.42, 8.75, 8.8], [10.61, 4.01, 7.47], [6.0, 11.02, 6.27], [5.5, 7.88, 2.17], [7.78, 9.44, 4.59], [5.28, 8.88, 10.91], [9.89, 1.86, 9.14], [8.81, 2.01, 6.34], [2.86, 1.35, 6.0], [10.15, 3.86, 11.25], [7.67, 9.18, 1.43], [8.44, 8.13, 10.44], [5.87, 6.59, 9.19], [8.58, 10.36, 8.28], [11.29, 2.8, 5.41], [10.18, 8.71, 6.81], [5.91, 10.77, 3.13], [0.07, 4.34, 2.05], [1.13, 5.72, 11.35], [7.43, 6.42, 3.61], [1.79, 6.28, 8.06], [9.3, 7.05, 1.57], [10.87, 5.85, 5.4], [2.8, 3.45, 0.43], [5.33, 2.76, 10.32], [9.47, 1.9, 1.74], [1.5, 8.05, 6.11], [3.39, 3.06, 8.1], [4.7, 4.36, 3.18], [3.79, 9.9, 4.81], [3.54, 9.88, 1.69], [2.83, 1.33, 9.99], [5.51, 4.48, 7.3], [9.99, 0.17, 3.92], [0.71, 1.99, 0.85], [6.81, 5.8, 0.9], [8.06, 7.41, 7.76], [2.61, 8.06, 10.55], [10.14, 10.3, 1.62], [3.8, 1.4, 3.26], [10.95, 0.18, 7.41], [5.17, 0.24, 0.46], [9.27, 3.77, 3.93], [10.39, 8.51, 3.91], [0.82, 3.54, 9.72], [1.31, 0.31, 2.98], [0.9, 10.47, 5.08], [8.29, 5.04, 6.34], [2.08, 4.43, 6.37], [2.87, 7.18, 1.66], [8.15, 4.49, 9.27], [7.98, 0.41, 11.34]]}}, "density": {"method": "The volume that VASP's r²SCAN+rVV10 gave after the learned potential's quench.", "known_error": "It was 4% from the measured density (root mean square) in 45 oxide glasses and dense films.", "g_per_cm3": 6.4}, "thermal_conductivity": {"method": "Calculated by the harmonic theory of Allen and Feldman, in r²SCAN+rVV10 without spin, by our plane-wave PAW DFT code. That relaxed the cell's atoms again at its volume, to 0.003 eV/Å, and found its force constants by perturbation theory, at 500 eV and Γ. They were interpolated to 4×4×4 wavevectors, with the long-ranged forces of the Born charges. A mode's diffusivity sums its couplings to the others by the heat flux, and we gave that sum's delta function a Gaussian's standard deviation of 0.97 meV, which is four spacings of the lower half of the modes. The modes have Bose–Einstein statistics, and the structure is frozen at every temperature. Anharmonicity, the long free paths of sound waves, any electrons' heat and a film's interfaces are left out.", "known_error": "It usually reads low, and it failed its check on films. For about 55 bulk oxide glasses at room temperature, it gave a median 0.8 of the measured value, and 0.65 to 1.1 for eight in ten. About a quarter of those were measured as diffusivities, which we multiplied by our own heat capacities. For 19 oxide and nitride films the median was 0.8 too, but that range was 0.5 to 1.6, and it predicted the changes between one laboratory's films no better than assuming none. In–Zn and In–Ga–Zn oxides read 0.45 to 0.75, and no oxide of Hf or Zr could be checked. Other temperatures are nearly unchecked, and the cold values can be much lower still, as Si₃N₄'s was at 100 K.", "at_300_k_w_per_m_k": 0.693, "along_x_y_and_z_at_300_k_w_per_m_k": [0.735, 0.656, 0.688], "by_temperature_w_per_m_k": {"100 K": 0.37, "150 K": 0.49, "200 K": 0.58, "250 K": 0.645, "300 K": 0.693, "400 K": 0.753, "500 K": 0.786, "600 K": 0.806}}, "dielectric_response": {"method": "Perturbation theory in r²SCAN+rVV10 by our DFT code, on a shifted 2×2×2 mesh, with the ions' part from the harmonic modes at Γ. One soft mode can dominate that part in a cell.", "known_error": "These weren't themselves checked against measurements. In 356 oxide cells both constants were a median 2% above those of a method in VASP, whose static constant erred by about 25% against measured oxides. That one was 1.6 to 1.8 times too high for five of nine films with much La or Zr, and only 0.4 to 0.6 of the four highest measured constants, those of Nb₂O₅, SrTa₂O₆, LaLuO₃ and a bismuth borate.", "electronic_dielectric_constant": 4.27, "static_dielectric_constant": 23.4, "mean_born_charges_e": {"Hf": 4.92, "La": 4.36, "Nb": 5.55, "O": -2.49}}, "run_times": ["r²SCAN+rVV10 relaxation, perturbation theory with a field and Allen–Feldman sums in our DFT code (101 atoms): 679 s on 16 vCPUs (AMD EPYC)."]}